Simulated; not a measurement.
{"formula": "WO3", "space_group": "P4/ncc", "property": "Seebeck coefficient against doping and temperature", "of": {"carriers": "holes"}, "method": {"name": "Boltzmann equation at a constant relaxation time, on HSE06's bands with spin–orbit coupling, as our own script fitted them to its levels and r²SCAN's", "program": "The DFT code and BoltzTraP2 26.3.1"}, "notes": ["BoltzTraP2 interpolated the bands from 227 k-points that symmetry leaves distinct, and misses further points near the edges by about 1 meV.", "Each mass is that of one parabolic band with as many holes and the same conductivity or Seebeck coefficient.", "The values without an axis are for grains of all orientations side by side.", "While one sign of carrier conducts, the coefficient depends on how the relaxation time changes with energy, and not on its length. The second set of values has scattering in proportion to the density of states, which in doped crystals missed measurements by more, nearly always falling short, and sometimes had the wrong sign.", "Doping only moves the Fermi level in the static crystal's bands, which is crude at 10²¹ per cm³. Phonon drag and polarons are left out, and whether the crystal can be so doped or so heated isn't calculated.", "The remaining notes are on the crystal's structure and ground state.", "The gap in r²SCAN is typically 20 to 30% too narrow, by our tests."], "caution": "Some of these results are doubtful; see the notes after them.", "values": {"net_doping_per_cm3": [1e+18, 1e+19, 1e+20, 1e+21], "seebeck_coefficient_microvolt_per_K": {"300 K": [793, 594, 397, 206], "600 K": [861, 662, 464, 267], "900 K": [890, 692, 494, 295]}, "seebeck_coefficient_with_scattering_by_density_of_states_microvolt_per_K": {"300 K": [756, 558, 363, 188], "600 K": [855, 657, 459, 265], "900 K": [890, 692, 494, 296]}, "seebeck_coefficient_by_axis_microvolt_per_K": {"a": {"300 K": [826, 628, 430, 235], "600 K": [882, 684, 485, 285], "900 K": [904, 706, 507, 307]}, "c": {"300 K": [773, 574, 377, 185], "600 K": [843, 644, 446, 249], "900 K": [876, 678, 480, 282]}}, "conductivity_over_relaxation_time_1e18_per_ohm_m_s": {"300 K": [0.011, 0.11, 1.1, 11], "600 K": [0.011, 0.11, 1.1, 11], "900 K": [0.011, 0.11, 1.1, 11]}, "conductivity_over_relaxation_time_by_axis_1e18_per_ohm_m_s": {"a": {"300 K": [0.0063, 0.063, 0.63, 6.6], "600 K": [0.0075, 0.076, 0.76, 7.8], "900 K": [0.0081, 0.081, 0.81, 8.2]}, "c": {"300 K": [0.021, 0.21, 2.1, 19], "600 K": [0.017, 0.17, 1.7, 17], "900 K": [0.016, 0.16, 1.6, 16]}}, "fermi_level_below_the_valence_band_top_eV": {"300 K": [-0.17, -0.11, -0.05, 0.02], "600 K": [-0.4, -0.28, -0.16, -0.03], "900 K": [-0.64, -0.46, -0.28, -0.09]}, "conductivity_mass_in_electron_masses": {"300 K": [2.5, 2.5, 2.5, 2.6], "600 K": [2.6, 2.6, 2.6, 2.6], "900 K": [2.6, 2.6, 2.6, 2.6]}, "seebeck_mass_in_electron_masses": {"300 K": [10, 10, 10, 10], "600 K": [8.6, 8.6, 8.6, 8.4], "900 K": [7.2, 7.2, 7.2, 7.0]}, "highest_power_factor_over_relaxation_time_1e10_W_per_m_K2_s": {"300 K": 46, "600 K": 77, "900 K": 93}, "doping_at_that_power_factor_per_cm3": {"300 K": 1e+21, "600 K": 1e+21, "900 K": 1e+21}, "seebeck_coefficient_at_that_power_factor_microvolt_per_K": {"300 K": 206, "600 K": 267, "900 K": 295}, "gap_of_these_bands_eV": 2.33}, "structure": {"origin_choice": 2, "cell": {"a": 5.221, "c": 7.947}, "sites": [["W", "4c", 0.25, 0.25, 0.2141], ["O", "4c", 0.25, 0.25, 0.4953], ["O", "8f", 0.0441, 0.9559, 0.25]], "relaxed_in": "r²SCAN", "starting_structure": "a calculated one from the Materials Project"}, "ground_state": {"method": "r²SCAN", "program": "dft", "energy_above_hull_meV_per_atom": 5, "magnetic_order": "none"}, "notes_on_the_results": {"notes": ["The bands are r²SCAN's, corrected by a fit to HSE06's own levels at 40 k-points. Near the edges the fit misses a point that is left out of it by about 3 meV, on average.", "The bands have a gap of 2.33 eV, against a gap of 1.49 eV in r²SCAN with spin–orbit coupling.", "Within 0.3 eV of their top, the valence bands have maxima at Γ (one valley), at M (one valley, 0.01 eV lower), at Γ (one valley, 0.02 eV lower) and at Γ (one valley, 0.04 eV lower). Valleys with a barrier of under 15 meV between them count as one.", "The highest power factor is sought among the dopings of 10¹⁷ to 10²¹ per cm³ that give the coefficient the carriers' own sign, and leave the Fermi level within 0.5 eV of the gap. At 300, 600 and 900 K it is still rising at one of those limits.", "The remaining notes are on the crystal's structure and ground state.", "The crystal lies 5 meV per atom above another structure of this formula, a measured one (COD 2106293) in space group P-1."], "on_the_method": {"known_error": "In our only tests with gaps over 1 eV in r²SCAN, on three oxides and TiCoSb, whose gaps reach 2.2 eV, it fell short of all 14 measured coefficients, typically by a third."}}, "run_times": {"this_property": ["r²SCAN+SOC single point with band energies, 5 runs (16 atoms, 36 k-points): from 8 s (bands at 30 k-points) to 21 s (bands at 82 k-points) on 16 vCPUs (AMD EPYC), summing to 79 s.", "Gaussian-process model of a hybrid's correction to the bands, 3 runs: 1 to 2 s each on 4 vCPUs (AMD EPYC), summing to 5 s.", "HSE06+SOC single point with band energies, 3 runs (16 atoms, 32 k-points, light settings): from 2.0 min (bands at 12 k-points) to 2.5 min (bands at 9 k-points) on 16 vCPUs (AMD EPYC), summing to 6.7 min.", "BoltzTraP2, band interpolation and Boltzmann transport (16 atoms, 15 bands, 227 irreducible k-points): 6 s on 4 vCPUs (AMD EPYC).", "BoltzTraP2, band interpolation and search for valleys (16 atoms, 15 bands, 227 irreducible k-points): 4 s on 4 vCPUs (AMD EPYC).", "Together these used 2.2 vCPU-hours."]}}